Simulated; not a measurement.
{"material": "amorphous SiO₂/largely crystalline HfO₂ with an oxide layer of 50% Ag and 50% Dy", "family": "dipole layers between amorphous silica and largely crystalline hafnia", "design": {"dopant": "Ag", "codopant": "Dy", "share": 50}, "added_cations_1e14_per_cm2": {"Ag": 3.63, "Dy": 3.63}, "method": "Learned potentials made this structure. NEP89 quenched the two films, and PET-MAD relaxed them, and then, with every mass set to 25 u, melted the middle of the stack at 5000 K, held it at 3200 K for 4.5 ps, cooled it to 1400 K in 9 ps and then to 100 K, and relaxed it. r²SCAN in our DFT code at 500 eV (PAW, Γ point, dipole correction) then relaxed it for up to 12 steps, towards 0.12 eV/Å. Atoms tagged 0 stayed where the potentials put them, and those tagged 2 moved as one body. The undoped stacks' and crystalline oxides' values were calculated beforehand in our DFT code, with the same PAW files. A threshold shift is the vacuum step of a blank, which is the same stack with a layer of HfO₂, less this stack's. The learned potential is poor for open 4f shells, so it melted Y in place of Dy, and only the DFT relaxation tells the two apart. There Dy is trivalent, with its 4f electrons held in the core, so their levels are left out of the gap.", "check_against_measurements": "This method missed its check: for six elements, differences between mean shifts were 0.32 V off, where 0.25 was allowed and predicting no change gives 0.44. That supports a large change's direction, and not its size. The other quantities are unchecked. No measured shift was compared for Ag. Measured with Dy alone, in other stacks: about −0.25 V from a 1 nm cap, of which an unknown share reached the interface (Van Elshocht et al., Journal of Vacuum Science and Technology B 27, 209, 2009).", "limits": "There is no silicon channel, gate metal or fixed charge, and the layer was put at the interface by hand. The potentials have no explicit long-range electrostatics. PET-MAD's energies favour large dipoles more than r²SCAN's do, so it probably exaggerates differences between layers. The slab's free faces can set its gap. The melt's height is fixed by an assumed volume for each oxide, which the added thickness mostly repeats.", "note": "This is one small glass. Its step scatters from glass to glass by 0.6 to 1.2 V, depending on the layer, so only the mean of many is a prediction. A state's shares are as our DFT code divides it among the atoms, and another division would give other shares.", "caution": "Some of these results are doubtful; see the notes after them.", "zero_of_the_shifts": "The blank only adds HfO₂ to HfO₂, which should shift nothing, yet its vacuum step lies 0.26 ± 0.05 V from that of the stack with no layer, for an unknown cause. So the zero of these shifts is unsure by about that much, and those from the blank were mostly more negative than the measured ones.", "threshold_shift_of_all_cells_V": {"mean": -0.834, "standard_error": 0.084, "cells": 120, "mean_from_the_stack_with_no_layer": -0.566}, "r2SCAN": {"vacuum_step_hafnia_less_silica_eV": 0.343, "slab_gap_eV": 2.774, "highest_filled_state_shares": {"O": 0.6, "Si": 0.01, "Hf": 0.02, "Dy": 0.01, "Ag": 0.37}, "lowest_empty_state_shares": {"O": 0.5, "Si": 0.07, "Hf": 0.0, "Dy": 0.01, "Ag": 0.42}, "threshold_shift_V": -1.359, "largest_force_left_eV_per_angstrom": 0.062, "dopants": {"Ag": {"effective_coordination_number": 2.69, "oxygen_bond_angstrom": 2.293, "share_of_its_oxygens_on_Si": 0.67, "share_of_its_oxygens_on_Hf": 0.33}, "Dy": {"effective_coordination_number": 6.02, "oxygen_bond_angstrom": 2.28, "share_of_its_oxygens_on_Si": 0.15, "share_of_its_oxygens_on_Hf": 0.85}}, "Si_O_Si_bridges": 47, "oxygens_on_one_Si": 3, "O_O_bonds": 0}, "structure_from_the_learned_potentials": {"cell_angstrom": [10.5, 10.5, 29.0], "elements": "O Si O O O Si Si Si Si O O Si O O O O Si O O O O O O Si O Si O O O O O Si O O O O Si O O Si O O Si O Si Si O O O Si Si Si Si O Si Si O Si O O O Si Si O O O O O O O O O O Hf O O O Hf Hf Hf O O O Hf O O O O Hf Hf Hf Hf O Hf Hf O O O O O Hf Hf O O O Hf Hf Hf O O O O O O O Hf O O O O O O O Hf O O Hf Hf Hf O O Hf O O O O Hf O O O O O O Hf O O O O Dy Dy O Ag Dy O Ag O Ag O Dy Ag", "tags": "1001110111111100000110001101011101111010101110000101000111010000011100012222111221212111111121221122212122212222111211122112121221112211221122121111111111111111", "positions_angstrom": [[4.372, 9.451, 12.128], [4.524, 10.298, 5.898], [1.972, 4.996, 6.444], [3.177, 10.392, 9.929], [2.192, 4.371, 10.786], [4.892, 1.911, 11.369], [3.104, 3.962, 7.014], [10.0, 6.466, 12.232], [5.744, 9.301, 11.155], [0.901, 8.618, 10.306], [8.615, 6.41, 13.061], [0.615, 9.047, 11.854], [5.661, 0.62, 10.813], [7.529, 3.094, 10.457], [4.598, 0.019, 7.536], [3.506, 0.895, 5.235], [0.924, 6.164, 6.909], [7.426, 4.479, 6.291], [9.435, 8.549, 8.608], [0.373, 5.158, 12.464], [7.33, 9.433, 11.558], [1.912, 10.171, 6.839], [0.801, 6.593, 8.478], [9.848, 1.529, 6.242], [0.403, 7.732, 12.75], [7.597, 5.243, 13.621], [3.828, 8.836, 5.674], [8.179, 1.352, 12.255], [4.62, 3.964, 6.347], [3.518, 1.401, 12.143], [4.488, 5.56, 10.739], [10.46, 7.58, 9.463], [3.237, 8.404, 8.192], [5.86, 2.66, 12.455], [6.118, 5.483, 12.922], [2.418, 3.734, 13.474], [3.208, 10.4, 11.559], [7.57, 10.186, 7.491], [8.185, 3.875, 12.892], [2.565, 8.672, 6.718], [9.828, 9.972, 12.043], [9.697, 3.078, 6.649], [7.443, 2.753, 12.054], [5.803, 7.674, 11.771], [5.831, 6.12, 11.444], [2.15, 1.126, 6.118], [9.974, 0.565, 7.555], [9.91, 5.659, 6.525], [6.497, 2.114, 6.878], [3.621, 4.374, 10.053], [7.138, 0.727, 6.308], [8.473, 0.024, 11.409], [8.919, 4.444, 6.997], [8.658, 4.427, 8.615], [4.135, 9.626, 8.821], [7.315, 4.406, 9.529], [5.38, 8.95, 9.592], [1.469, 3.99, 12.195], [6.092, 4.233, 8.493], [1.829, 10.019, 12.304], [2.488, 2.455, 7.014], [8.942, 10.105, 8.373], [6.124, 3.7, 6.95], [1.508, 7.546, 6.235], [8.492, 1.073, 5.463], [7.058, 5.695, 10.443], [8.769, 0.344, 9.82], [9.718, 6.713, 10.622], [3.309, 4.565, 8.479], [6.03, 0.002, 5.362], [0.724, 1.404, 5.385], [4.404, 2.96, 10.251], [3.631, 2.66, 21.947], [5.381, 3.776, 22.229], [0.135, 5.186, 21.747], [5.375, 5.147, 23.698], [0.118, 9.361, 17.978], [8.895, 7.898, 18.524], [7.081, 5.441, 19.604], [7.134, 1.193, 23.338], [7.132, 10.437, 21.756], [7.318, 4.053, 18.136], [1.88, 10.397, 23.71], [3.658, 0.194, 19.649], [7.129, 7.91, 21.939], [3.655, 1.459, 18.054], [1.822, 9.289, 20.101], [3.538, 4.071, 18.011], [10.365, 0.171, 16.212], [3.623, 5.378, 19.577], [0.187, 5.346, 19.638], [8.925, 2.829, 18.478], [3.62, 5.187, 21.747], [7.131, 0.203, 19.669], [8.885, 3.775, 22.232], [8.878, 5.15, 23.699], [7.201, 9.438, 18.049], [1.865, 6.562, 19.987], [8.887, 10.398, 23.708], [5.382, 10.398, 23.712], [5.379, 9.028, 22.239], [1.958, 2.776, 18.08], [3.628, 10.436, 21.755], [1.55, 10.276, 15.25], [0.134, 2.66, 21.949], [3.625, 6.438, 23.332], [1.882, 3.778, 22.235], [0.136, 0.191, 19.624], [0.133, 10.438, 21.751], [0.128, 7.912, 21.942], [5.385, 2.34, 23.758], [1.874, 7.59, 23.762], [5.341, 9.311, 20.034], [3.355, 9.428, 18.022], [0.129, 6.837, 18.104], [3.633, 1.191, 23.338], [5.348, 6.501, 19.728], [5.449, 1.51, 15.907], [5.386, 9.232, 15.994], [1.884, 2.34, 23.765], [5.38, 7.588, 23.76], [8.962, 4.011, 20.12], [2.214, 2.225, 16.114], [7.127, 6.441, 23.328], [8.898, 1.33, 19.903], [7.124, 5.186, 21.743], [1.844, 7.938, 18.538], [8.88, 9.028, 22.235], [0.134, 1.189, 23.339], [3.411, 6.819, 17.997], [10.453, 1.419, 17.848], [6.881, 0.069, 16.34], [7.136, 2.661, 21.944], [8.875, 7.59, 23.759], [5.472, 1.297, 19.742], [8.603, 9.951, 15.648], [1.878, 9.028, 22.235], [3.627, 7.911, 21.948], [7.393, 1.44, 17.822], [5.374, 4.049, 20.054], [1.878, 5.148, 23.709], [8.883, 2.341, 23.765], [8.898, 9.257, 20.068], [0.128, 6.442, 23.332], [7.501, 5.004, 15.172], [0.671, 2.583, 12.013], [7.277, 6.852, 18.035], [8.904, 6.517, 19.954], [5.323, 8.005, 18.139], [3.534, 0.288, 16.234], [1.813, 1.325, 19.657], [10.118, 2.459, 10.099], [5.439, 2.817, 18.105], [0.142, 3.958, 18.094], [8.805, 3.366, 15.436], [1.877, 4.03, 20.042], [5.622, 8.221, 14.069], [10.079, 1.767, 15.081], [1.406, 1.784, 13.996], [4.356, 3.097, 14.6]]}, "structure_after_r2SCAN": {"cell_angstrom": [10.5, 10.5, 29.0], "elements": "O Si O O O Si Si Si Si O O Si O O O O Si O O O O O O Si O Si O O O O O Si O O O O Si O O Si O O Si O Si Si O O O Si Si Si Si O Si Si O Si O O O Si Si O O O O O O O O O O Hf O O O Hf Hf Hf O O O Hf O O O O Hf Hf Hf Hf O Hf Hf O O O O O Hf Hf O O O Hf Hf Hf O O O O O O O Hf O O O O O O O Hf O O Hf Hf Hf O O Hf O O O O Hf O O O O O O Hf O O O O Dy Dy O Ag Dy O Ag O Ag O Dy Ag", "tags": "1001110111111100000110001101011101111010101110000101000111010000011100012222111221212111111121221122212122212222111211122112121221112211221122121111111111111111", "positions_angstrom": [[4.356, 9.413, 12.082], [4.524, 10.298, 5.898], [1.972, 4.996, 6.444], [3.176, 10.41, 9.899], [2.222, 4.304, 10.817], [4.91, 1.902, 11.373], [3.104, 3.962, 7.014], [10.043, 6.444, 12.199], [5.75, 9.296, 11.137], [0.914, 8.632, 10.275], [8.659, 6.43, 13.019], [0.636, 9.03, 11.832], [5.677, 0.603, 10.834], [7.513, 3.038, 10.41], [4.598, 0.019, 7.536], [3.506, 0.895, 5.235], [0.924, 6.164, 6.909], [7.426, 4.479, 6.291], [9.435, 8.549, 8.608], [0.36, 5.103, 12.408], [7.33, 9.415, 11.567], [1.912, 10.171, 6.839], [0.801, 6.593, 8.478], [9.848, 1.529, 6.242], [0.486, 7.688, 12.697], [7.678, 5.24, 13.586], [3.828, 8.836, 5.674], [8.194, 1.341, 12.238], [4.62, 3.964, 6.347], [3.539, 1.385, 12.129], [4.519, 5.497, 10.741], [10.466, 7.59, 9.454], [3.237, 8.404, 8.192], [5.877, 2.673, 12.435], [6.174, 5.518, 12.924], [2.269, 3.581, 13.5], [3.222, 10.402, 11.527], [7.57, 10.186, 7.491], [8.215, 3.895, 12.786], [2.565, 8.672, 6.718], [9.832, 9.926, 12.049], [9.697, 3.078, 6.649], [7.453, 2.737, 12.022], [5.797, 7.645, 11.657], [5.861, 6.087, 11.42], [2.15, 1.126, 6.118], [9.974, 0.565, 7.555], [9.91, 5.659, 6.525], [6.497, 2.114, 6.878], [3.63, 4.328, 10.056], [7.138, 0.727, 6.308], [8.48, -0.001, 11.413], [8.919, 4.444, 6.997], [8.658, 4.427, 8.615], [4.135, 9.626, 8.821], [7.317, 4.374, 9.524], [5.399, 8.972, 9.561], [1.418, 3.89, 12.18], [6.092, 4.233, 8.493], [1.831, 10.038, 12.255], [2.488, 2.455, 7.014], [8.942, 10.105, 8.373], [6.124, 3.7, 6.95], [1.508, 7.546, 6.235], [8.492, 1.073, 5.463], [7.095, 5.657, 10.442], [8.771, 0.319, 9.825], [9.733, 6.716, 10.601], [3.309, 4.565, 8.479], [6.03, 0.002, 5.362], [0.724, 1.404, 5.385], [4.42, 2.916, 10.219], [3.561, 2.08, 21.683], [5.312, 3.196, 21.964], [0.065, 4.607, 21.483], [5.305, 4.567, 23.433], [-0.011, 8.843, 17.664], [8.813, 7.345, 18.252], [7.007, 4.882, 19.347], [7.064, 0.614, 23.074], [7.062, 9.857, 21.492], [7.258, 3.498, 17.871], [1.81, 9.817, 23.446], [3.578, -0.379, 19.393], [7.059, 7.331, 21.675], [3.54, 0.92, 17.826], [1.733, 8.709, 19.824], [3.494, 3.529, 17.764], [10.224, -0.277, 15.983], [3.566, 4.837, 19.322], [0.103, 4.819, 19.38], [8.863, 2.28, 18.25], [3.55, 4.607, 21.483], [7.078, -0.371, 19.417], [8.815, 3.195, 21.967], [8.808, 4.57, 23.434], [7.163, 8.889, 17.769], [1.795, 6.002, 19.712], [8.817, 9.818, 23.444], [5.312, 9.818, 23.447], [5.309, 8.448, 21.974], [1.878, 2.249, 17.931], [3.558, 9.856, 21.49], [1.396, 9.942, 15.007], [0.064, 2.08, 21.685], [3.555, 5.858, 23.068], [1.812, 3.198, 21.971], [0.07, -0.377, 19.379], [0.063, 9.858, 21.486], [0.058, 7.332, 21.678], [5.315, 1.76, 23.494], [1.804, 7.011, 23.498], [5.266, 8.738, 19.756], [3.242, 8.894, 17.744], [0.054, 6.297, 17.838], [3.563, 0.611, 23.074], [5.274, 5.945, 19.48], [5.349, 1.017, 15.725], [5.256, 8.77, 15.828], [1.814, 1.76, 23.501], [5.31, 7.008, 23.496], [8.886, 3.456, 19.866], [2.188, 1.833, 15.891], [7.057, 5.861, 23.063], [8.836, 0.762, 19.658], [7.054, 4.606, 21.479], [1.77, 7.377, 18.258], [8.81, 8.448, 21.97], [0.064, 0.609, 23.074], [3.346, 6.275, 17.738], [10.45, 0.906, 17.648], [6.789, -0.417, 16.112], [7.066, 2.081, 21.68], [8.805, 7.01, 23.495], [5.407, 0.712, 19.463], [8.474, 9.569, 15.288], [1.808, 8.448, 21.971], [3.557, 7.331, 21.684], [7.356, 0.897, 17.583], [5.313, 3.485, 19.794], [1.808, 4.568, 23.445], [8.813, 1.761, 23.501], [8.832, 8.686, 19.802], [0.058, 5.862, 23.068], [7.679, 4.987, 15.128], [0.605, 2.51, 11.902], [7.185, 6.307, 17.805], [8.836, 5.963, 19.686], [5.253, 7.461, 17.895], [3.431, -0.208, 15.996], [1.746, 0.758, 19.473], [10.072, 2.552, 10.01], [5.367, 2.25, 17.884], [0.057, 3.437, 17.845], [8.85, 3.212, 15.372], [1.811, 3.462, 19.765], [5.611, 7.842, 13.954], [9.937, 1.458, 15.011], [1.252, 1.568, 13.916], [4.078, 2.866, 14.808]]}, "notes_on_the_results": {"known_limit": "Where our DFT code holds a lanthanide's 4f shell in the core, it uses pslibrary's PAW files with an added f projector. That projector was set by agreement with VASP, so a repeat in VASP isn't wholly independent. "}, "run_times": ["melt and quench of 2 cells with the learned potential PET-MAD, 64 runs (160 atoms): 2,062 to 4,887 s each on 4 vCPUs (AMD EPYC, Intel Xeon).", "r²SCAN relaxation in our DFT code, 120 runs (160 atoms): 135 to 909 s each on 16 vCPUs (AMD EPYC, Intel Xeon).", "HSE06 single point in our DFT code, 3 runs (160 atoms): 547 to 818 s each on 16 vCPUs (AMD EPYC)."]}